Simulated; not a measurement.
{"formula": "Sr5Mo2N7", "space_group": "P-1", "property": "point defect", "of": {"defect": "interstitial H"}, "method": {"name": "HSE06 supercell at one k-point, with the atoms held where r²SCAN left them after a search in PBEsol, and corrected for its size", "program": "VASP 6.6.1, with our DFT code for the band gap and the permittivities, and pydefect 0.10.1 for the correction", "known_error": "Hydrogen's levels were 0.09 eV from measured ones on average in eight semiconductors."}, "notes": ["Charges from +1 to −1 were calculated, in a supercell of 56 atoms whose images lie 9.9 Å apart. There, at one mean-value k-point, away from Γ, VASP relaxed 13 defect structures with PBEsol, and then, with r²SCAN, the best at each charge that the defect held. A relaxation stops, often at its first step in the second functional, once it is predicted to gain under 4 meV more in the first or 8 meV in the second, and that gain is counted. One that runs out of steps may have up to 50 meV left. The size correction (after Kumagai and Oba) uses a static permittivity of 12.0 to 18.0 by axis.", "Only its likeliest places were calculated, so a lower one may have been missed. Only the nearest neighbours are listed, so longer bonds may be left out.", "The remaining notes are on the crystal's structure and ground state.", "The gap in r²SCAN is typically 20 to 30% too narrow, by our tests."], "structure": {"cell": {"a": 6.453, "b": 9.26, "c": 9.316, "alpha": 64.71, "beta": 83.38, "gamma": 89.38}, "sites": [["Sr", "2i", 0.0959, 0.2087, 0.4241], ["Sr", "2i", 0.2057, 0.4158, 0.6483], ["Sr", "2i", 0.237, 0.0115, 0.0595], ["Sr", "2i", 0.3473, 0.5904, 0.1746], ["Sr", "2i", 0.3972, 0.845, 0.7383], ["Mo", "2i", 0.0783, 0.3563, 0.0252], ["Mo", "2i", 0.3802, 0.785, 0.4134], ["N", "2i", 0.0318, 0.5518, 0.8234], ["N", "2i", 0.0892, 0.8082, 0.9645], ["N", "2i", 0.15, 0.6729, 0.3989], ["N", "2i", 0.2694, 0.9491, 0.4584], ["N", "2i", 0.3476, 0.2991, 0.0514], ["N", "2i", 0.451, 0.1359, 0.783], ["N", "2i", 0.4672, 0.3465, 0.4223]], "relaxed_in": "r²SCAN", "starting_structure": "a measured one from the Crystallography Open Database"}, "values": {"host_band_gap_eV": 2.09, "stable_charges": [1, -1], "transition_levels": [{"charges": "+1/-1", "above_valence_band_eV": 1.02, "below_conduction_band_eV": 1.07}]}, "ground_state": {"method": "r²SCAN", "program": "our DFT code", "energy_above_hull_meV_per_atom": 0, "magnetic_order": "none"}, "notes_on_the_results": {"notes": ["VASP then ran HSE06 on three of the defect's structures and on the perfect cell, with the atoms held. Those are the states that were stable in r²SCAN or might become so, and the hybrid hasn't tested any other charge. The valence-band top is the perfect cell's highest level, moved by r²SCAN's step from its k-point to the true top, and the gap of 2.1 eV is HSE06's by our DFT code.", "As the Fermi level rises through the gap, the defect's charge goes from +1 to −1. (+1/−1) lies 1.02 eV above the valence-band top and 1.07 eV below the conduction-band bottom. It takes more than one electron at once (negative U), and there the charge 0 lies 0.46 eV higher.", "Counting from the valence-band top, the study from r²SCAN's energies, in the same gap, has (+1/−1) at 0.94 eV.", "At a charge of +1, it has 1 N at 1.05 Å. At a charge of −1, it has 5 Sr at 2.46 to 2.96 Å and 3 N at 2.68 to 2.86 Å."]}, "run_times": {"this_property": ["Our DFT code, r²SCAN single point (28 atoms, 24 k-points): 8 s on 16 vCPUs (AMD EPYC).", "Our DFT code, HSE06 single point with band energies (28 atoms, 36 k-points, bands at 2 k-points): 4.9 min on 32 vCPUs (AMD EPYC).", "Our DFT code, r²SCAN single point with band energies (28 atoms, 48 k-points, bands at 4 k-points): 15 s on 16 vCPUs (AMD EPYC).", "Our DFT code, r²SCAN DFPT Γ-point phonons, permittivity and Born charges with their ground state (28 atoms, 48 k-points, further k-points of its own for the field's response): 3.7 min on 16 vCPUs (AMD EPYC).", "pydefect, finite-size charge corrections, 27 runs: 2 to 3 s each on 4 vCPUs (AMD EPYC), summing to 55 s.", "Its runs, timed or not, include those on the perfect crystal, and the semilocal search for the defect's structures."]}}